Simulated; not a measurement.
{"formula": "TlEuMo2O8", "space_group": "P4/nnc", "property": "surface energy and band edges", "of": {"face": "(1 0 1)", "termination": "half a plane of Tl, with O at 0.30 Å beneath it as cut"}, "method": {"name": "r²SCAN on a slab, with HSE06 for the band edges that are marked so", "program": "dft", "known_error": "Magnets with a gap are untested, and on ten faces of other crystals ionisation energies were on average 0.8 eV too low in r²SCAN and 0.4 eV off in HSE06, and up to 1.7 and 1.1 too low."}, "notes": ["The slab was started in the crystal's magnetic order, and no other was tried at the face.", "Its f electrons can settle in other orbitals than the crystal's, which isn't checked directly. In our tests that moved a metal's surface energy by about 0.1 J/m², and made an oxide's far too high.", "The moments are sizes, for each element's outermost atoms, however deep those lie. Each is within a sphere whose radius is about 0.4 of its atom's shortest bond, so a change in that bond at the face changes the value by that alone.", "The cut leaves half of one plane on each side, and a face that ends in a whole plane can have very different values.", "The cut breaks 11.2 Tl–O (3.02 Å) and 5.6 Mo–O (1.77 Å) bonds per nm², for the two new faces together.", "The slab's atoms weren't shaken in DFT, so any distortion that orders the orbitals at the face may have been missed. In our tests with a U on six faces whose ions have a choice of orbitals, shaking lowered two surface energies, by 12 and 23%.", "The slab is bare and stoichiometric. A learned potential (PET-OMat) chose its cut and starting positions, from which r²SCAN relaxed it, with its middle held. A reconstruction may have been missed.", "The remaining notes are on the crystal's structure and ground state.", "r²SCAN puts Eu's filled 4f levels too high, which narrows the gap of a compound of divalent Eu or closes it, and its volume can be 5% too small. It also binds trivalent Eu too weakly, by about 0.6 eV for each Eu atom beyond its usual error, in our test against measurement.", "Beside the open 4f shell of trivalent Ce, Eu or Yb, the gap in r²SCAN usually opens at the 4f levels, and was 4 to 8 times too narrow in our tests on five oxides.", "r²SCAN can choose the wrong magnetic order, or give one to a crystal that really has none."], "caution": "Some of these results are doubtful; see the notes after them.", "structure": {"origin_choice": 2, "cell": {"a": 6.261, "c": 9.482}, "sites": [["Tl", "2a", 0.25, 0.25, 0.25], ["Eu", "2b", 0.25, 0.25, 0.75], ["Mo", "4d", 0.25, 0.75, 0], ["O", "16k", 0.0537, 0.637, 0.1116]], "relaxed_in": "r²SCAN", "starting_structure": "a calculated one from the Materials Project", "slab": {"atoms": 144, "thickness_A": 15.7, "surface_cell": {"a": 11.36, "b": 12.52, "gamma": 90.0}}}, "values": {"surface_energy_J_per_m2": 0.38, "ionisation_energy_eV": 7.64, "electron_affinity_eV": 7.17, "ionisation_energy_hse06_eV": 8.31, "electron_affinity_hse06_eV": 5.56, "gap_at_face_eV": 0.47, "tensile_surface_stress_averaged_over_directions_N_per_m": 0.9, "outer_atoms_move_out_from_slab_middle_A": {"Tl": -0.15}, "moment_within_spheres_of_topmost_atoms_μB": {"Eu": 5.98}, "their_moment_within_spheres_in_the_crystal_μB": {"Eu": 5.99}}, "ground_state": {"method": "r²SCAN", "program": "dft", "energy_above_hull_meV_per_atom": 0, "magnetic_order": "ferromagnetic", "kind_of_order_is_decided_in_this_method": false}, "notes_on_the_results": {"notes": ["Relaxing forms new Mo–O bonds of 1.70 Å in place of severed ones.", "It moves O atoms by up to 2.7 Å, so the values are of a face that has rearranged, and may no longer end as it was cut.", "The values leave out spin–orbit coupling, which takes the crystal's gap from 0.47 to 0.49 eV, and can move both band edges.", "The remaining notes are on the crystal's structure and ground state.", "Its Eu has a moment of about 6 μB, which marks it as trivalent, or nearly so. The real trivalent ion has no moment in its ground state, since its orbital moment, which is left out here, cancels its spin. r²SCAN also puts its one empty majority-spin 4f level at or just above the Fermi level, which closes any real gap or makes it far too narrow.", "The magnetic order is undecided, since the lowest states are too close to rank with confidence.", "The gap depends on the order: in r²SCAN and on the same k-points, another state, with opposed spins and no net moment, has a gap that is 0.16 eV wider."]}, "run_times": {"this_property": ["The learned potential PET-OMat, first guess at the structure, which DFT may not use (24 atoms): 11 s on 4 vCPUs (Intel Xeon).", "The learned potential PET-OMat, screening and relaxations of candidate slabs, 4 runs: from 2.9 min (at most 96 atoms, 1 face) to 13 min (at most 96 atoms, 12 faces) on 16 vCPUs (Intel Xeon), summing to 24 min.", "r²SCAN relaxation in a fixed cell, 9 runs (spin-polarised, cell with vacuum): from 1.9 min (72 atoms, 12 k-points, 6 steps) to 24 min (144 atoms, 12 k-points, 6 steps) on 16 vCPUs (Intel Xeon), summing to 93 min.", "r²SCAN single point, 16 runs (spin-polarised): from 21 s (24 atoms, 90 k-points) to 18 min (144 atoms, 27 k-points, cell with vacuum) on 16 vCPUs (Intel Xeon), summing to 74 min.", "r²SCAN single point with band energies, 5 runs (spin-polarised): from 17 s (24 atoms, 75 k-points, bands at 1 k-point) to 22 min (144 atoms, 27 k-points, bands at 11 k-points, cell with vacuum) on 16 vCPUs (Intel Xeon), summing to 51 min.", "r²SCAN single point with band energies (24 atoms, 32 k-points, bands at 1 k-point, spin-polarised): 37 s on 4 vCPUs (Intel Xeon).", "HSE06 single point with band energies (24 atoms, 32 k-points, bands at 2 k-points, spin-polarised): 52 s on 16 vCPUs (AMD EPYC).", "HSE06 single point, 3 runs (spin-polarised, cell with vacuum): from 6.5 min (48 atoms, 6 k-points) to 26 min (96 atoms, 4 k-points) on 16 vCPUs (Intel Xeon), summing to 51 min.", "HSE06 single point (96 atoms, 8 k-points, spin-polarised, cell with vacuum): 51 min on 32 vCPUs (Intel Xeon).", "Together these used 105 vCPU-hours.", "These runs were for 4 cuts of its faces together."]}}